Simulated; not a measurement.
{"formula": "LiNbO3", "space_group": "R-3c", "property": "spin–orbit splittings at the band edges", "method": {"name": "r²SCAN with spin–orbit coupling", "program": "dft", "known_error": "In our tests on 11 semiconductors with no atom heavier than tellurium, r²SCAN's split-off energies were typically 5% under the measured ones (in Carrier and Wei, arXiv:cond-mat/0403409), while its gaps are usually too narrow, and its spin splittings have had only one test against measurement (Sakano et al., arXiv:1205.3005)."}, "notes": ["The bands, and so the gap, were made self-consistent with spin–orbit coupling, with no atom moved.", "The crystal has an inversion, which with time reversal keeps every level twofold, so no band's spins are split.", "Coordinates of k are in the reciprocal axes of the conventional cell.", "The remaining notes are on the crystal's structure and ground state.", "The gap in r²SCAN is typically 20 to 30% too narrow, by our tests."], "values": {"r²SCAN_gap_without_the_coupling_eV": 2.97, "r²SCAN_gap_with_the_coupling_eV": 2.97, "valence_top_at": "near k = (0.16, 0.16, 0)", "conduction_bottom_at": "zone-boundary point k = (0, 0.5, 1)", "valence_spin_splitting_meV": 0, "valence_spin_splitting_coefficient_α_eV_Å": 0, "conduction_spin_splitting_meV": 0, "conduction_spin_splitting_coefficient_α_eV_Å": 0}, "measured": ["Measured on LiNbO3 (R3c): band gap 4.0 eV (approximate).", "Measured on LiNbO3 (trigonal, R3c): band gap 4.0 eV.", "Measured on LiNbO3 (trigonal, R3c): band gap 4.2 eV (single crystal)."], "structure": {"cell": {"a": 5.185, "c": 13.689}, "sites": [["Li", "6a", 0, 0, 0.25], ["Nb", "6b", 0, 0, 0], ["O", "18e", 0.3785, 0, 0.25]], "relaxed_in": "r²SCAN", "starting_structure": "a calculated one from the Materials Project"}, "ground_state": {"method": "r²SCAN", "program": "dft", "energy_above_hull_meV_per_atom": 32, "magnetic_order": "none"}, "notes_on_the_results": {"notes": ["Without the coupling, neither edge is a threefold level that lies clear of the other bands, so no split-off energy is given.", "The remaining notes are on the crystal's structure and ground state.", "The crystal lies 32 meV per atom above another structure of this formula, a measured one (COD 2101175) in space group R3c."]}, "run_times": {"this_property": ["r²SCAN+SOC single point with band energies (10 atoms, 108 k-points, with a search for the band edges): 35 s on 16 vCPUs (Intel Xeon)."]}}